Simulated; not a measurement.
{"series": "A molecule parts over two of the surface's atoms (the proton's relay: none; the surface: fluorinated anatase TiO₂(001), with 4.7 terminal F per nm²; the site: 1; the cation's halogens: F; the atoms to which its halves are drawn: Ti and O)", "what_changes": "the etchant", "about": "These values are gathered from the members' own records, and the series may have further members that aren't given here. A pair of members is compared in the methods that have both. The methods disagree on it if two put it in opposite orders, each by more than any stated margin, and it's otherwise too close to tell if one is within that margin. Signs are counted likewise. A percentage is null where the mean size is within the margin. Agreement between methods doesn't show that they're right.", "quantities": [{"quantity": "the barrier from the lowest earlier minimum on the surface to the saddle, in eV", "methods_and_checks": ["Plane-wave PAW DFT on slabs in the DFT code, with no zero-point terms. A learned potential proposed the structures, r²SCAN+rVV10 converged them, and any other method is a single point on those. This sort of step hasn't been checked against measurements. Where 17 saddles from the same search were set against experiments, mostly for small molecules on silicon and metals, r²SCAN+rVV10's energy from the gas was off by 0.38 eV on average (70% of their mean size), and too low in 16. RPBE has no dispersion term, so can put a state that dispersion binds, as it does a large adsorbed molecule, far too high. The methods' agreement is therefore also counted without it."], "members": [{"member": "HCl", "note": "Its own record lists a doubt. Its path starts after some of the surface's atoms have changed their bonds, whose barrier wasn't calculated. ", "r²SCAN+rVV10": 0.36, "HSE06-D3(BJ)": 0.33, "rev-vdW-DF2": 0.33, "RPBE": 0.22, "ωB97M-V": 0.42}, {"member": "HF", "note": "Its own record lists a doubt. Its path starts after some of the surface's atoms have changed their bonds, whose barrier wasn't calculated.", "r²SCAN+rVV10": 0.36, "HSE06-D3(BJ)": 0.29, "rev-vdW-DF2": 0.31, "RPBE": 0.16, "ωB97M-V": 0.39}], "agreement": {"margin": 0.03, "all methods but RPBE": {"on_each_member's_sign": {"agree": 2, "disagree": 0}, "on_each_pair's_order": {"agree": 0, "disagree": 0, "too_close_to_tell": 1}}, "all methods": {"on_each_member's_sign": {"agree": 2, "disagree": 0}, "on_each_pair's_order": {"agree": 0, "disagree": 0, "too_close_to_tell": 1}}, "HSE06-D3(BJ) against r²SCAN+rVV10": {"on_each_member's_sign": {"agree": 2, "disagree": 0}, "on_each_pair's_order": {"agree": 0, "disagree": 0, "too_close_to_tell": 1}, "mean_difference": -0.05, "mean_absolute_difference_as_percent_of_the_mean_size": 13.9, "mean_absolute_difference_in_changes_between_members_as_percent_of_their_mean_size": null}, "rev-vdW-DF2 against r²SCAN+rVV10": {"on_each_member's_sign": {"agree": 2, "disagree": 0}, "on_each_pair's_order": {"agree": 0, "disagree": 0, "too_close_to_tell": 1}, "mean_difference": -0.04, "mean_absolute_difference_as_percent_of_the_mean_size": 11.1, "mean_absolute_difference_in_changes_between_members_as_percent_of_their_mean_size": null}, "ωB97M-V against r²SCAN+rVV10": {"on_each_member's_sign": {"agree": 2, "disagree": 0}, "on_each_pair's_order": {"agree": 0, "disagree": 0, "too_close_to_tell": 1}, "mean_difference": 0.045, "mean_absolute_difference_as_percent_of_the_mean_size": 12.5, "mean_absolute_difference_in_changes_between_members_as_percent_of_their_mean_size": null}, "RPBE against r²SCAN+rVV10": {"on_each_member's_sign": {"agree": 2, "disagree": 0}, "on_each_pair's_order": {"agree": 0, "disagree": 0, "too_close_to_tell": 1}, "mean_difference": -0.17, "mean_absolute_difference_as_percent_of_the_mean_size": 47.2, "mean_absolute_difference_in_changes_between_members_as_percent_of_their_mean_size": null}}}, {"quantity": "the largest rise on the whole way from the reactants to the products, any desorption included, in eV", "methods_and_checks": ["Plane-wave PAW DFT on slabs in the DFT code, with no zero-point terms. A learned potential proposed the structures, r²SCAN+rVV10 converged them, and any other method is a single point on those. This sort of step hasn't been checked against measurements. Where 17 saddles from the same search were set against experiments, mostly for small molecules on silicon and metals, r²SCAN+rVV10's energy from the gas was off by 0.38 eV on average (70% of their mean size), and too low in 16. RPBE has no dispersion term, so can put a state that dispersion binds, as it does a large adsorbed molecule, far too high. The methods' agreement is therefore also counted without it."], "members": [{"member": "HCl", "note": "Its own record lists a doubt. Its path starts after some of the surface's atoms have changed their bonds, whose barrier wasn't calculated. ", "r²SCAN+rVV10": 0.36, "HSE06-D3(BJ)": 0.33, "rev-vdW-DF2": 0.33, "RPBE": 0.59, "ωB97M-V": 0.42}, {"member": "HF", "note": "Its own record lists a doubt. Its path starts after some of the surface's atoms have changed their bonds, whose barrier wasn't calculated.", "r²SCAN+rVV10": 0.36, "HSE06-D3(BJ)": 0.29, "rev-vdW-DF2": 0.31, "RPBE": 0.36, "ωB97M-V": 0.39}], "agreement": {"margin": 0.03, "all methods but RPBE": {"on_each_member's_sign": {"agree": 2, "disagree": 0}, "on_each_pair's_order": {"agree": 0, "disagree": 0, "too_close_to_tell": 1}}, "all methods": {"on_each_member's_sign": {"agree": 2, "disagree": 0}, "on_each_pair's_order": {"agree": 0, "disagree": 0, "too_close_to_tell": 1}}, "HSE06-D3(BJ) against r²SCAN+rVV10": {"on_each_member's_sign": {"agree": 2, "disagree": 0}, "on_each_pair's_order": {"agree": 0, "disagree": 0, "too_close_to_tell": 1}, "mean_difference": -0.05, "mean_absolute_difference_as_percent_of_the_mean_size": 13.9, "mean_absolute_difference_in_changes_between_members_as_percent_of_their_mean_size": null}, "rev-vdW-DF2 against r²SCAN+rVV10": {"on_each_member's_sign": {"agree": 2, "disagree": 0}, "on_each_pair's_order": {"agree": 0, "disagree": 0, "too_close_to_tell": 1}, "mean_difference": -0.04, "mean_absolute_difference_as_percent_of_the_mean_size": 11.1, "mean_absolute_difference_in_changes_between_members_as_percent_of_their_mean_size": null}, "ωB97M-V against r²SCAN+rVV10": {"on_each_member's_sign": {"agree": 2, "disagree": 0}, "on_each_pair's_order": {"agree": 0, "disagree": 0, "too_close_to_tell": 1}, "mean_difference": 0.045, "mean_absolute_difference_as_percent_of_the_mean_size": 12.5, "mean_absolute_difference_in_changes_between_members_as_percent_of_their_mean_size": null}, "RPBE against r²SCAN+rVV10": {"on_each_member's_sign": {"agree": 2, "disagree": 0}, "on_each_pair's_order": {"agree": 0, "disagree": 0, "too_close_to_tell": 1}, "mean_difference": 0.115, "mean_absolute_difference_as_percent_of_the_mean_size": 31.9, "mean_absolute_difference_in_changes_between_members_as_percent_of_their_mean_size": null}}}, {"quantity": "the saddle's energy from the gas, in eV", "methods_and_checks": ["Plane-wave PAW DFT on slabs in the DFT code, with no zero-point terms. A learned potential proposed the structures, r²SCAN+rVV10 converged them, and any other method is a single point on those. This sort of step hasn't been checked against measurements. Where 17 saddles from the same search were set against experiments, mostly for small molecules on silicon and metals, r²SCAN+rVV10's energy from the gas was off by 0.38 eV on average (70% of their mean size), and too low in 16. RPBE has no dispersion term, so can put a state that dispersion binds, as it does a large adsorbed molecule, far too high. The methods' agreement is therefore also counted without it."], "members": [{"member": "HCl", "note": "Its own record lists a doubt. Its path starts after some of the surface's atoms have changed their bonds, whose barrier wasn't calculated. ", "r²SCAN+rVV10": -0.12, "HSE06-D3(BJ)": 0.04, "rev-vdW-DF2": 0.01, "RPBE": 0.59, "ωB97M-V": 0.06}, {"member": "HF", "note": "Its own record lists a doubt. Its path starts after some of the surface's atoms have changed their bonds, whose barrier wasn't calculated.", "r²SCAN+rVV10": -0.3, "HSE06-D3(BJ)": -0.06, "rev-vdW-DF2": -0.15, "RPBE": 0.36, "ωB97M-V": -0.15}], "agreement": {"margin": 0.03, "all methods but RPBE": {"on_each_member's_sign": {"agree": 1, "disagree": 1}, "on_each_pair's_order": {"agree": 1, "disagree": 0}}, "all methods": {"on_each_member's_sign": {"agree": 0, "disagree": 2}, "on_each_pair's_order": {"agree": 1, "disagree": 0}}, "HSE06-D3(BJ) against r²SCAN+rVV10": {"on_each_member's_sign": {"agree": 1, "disagree": 1}, "on_each_pair's_order": {"agree": 1, "disagree": 0}, "mean_difference": 0.2, "mean_absolute_difference_as_percent_of_the_mean_size": 95.2, "mean_absolute_difference_in_changes_between_members_as_percent_of_their_mean_size": 44.4}, "rev-vdW-DF2 against r²SCAN+rVV10": {"on_each_member's_sign": {"agree": 1, "disagree": 0, "too_close_to_tell": 1}, "on_each_pair's_order": {"agree": 1, "disagree": 0}, "mean_difference": 0.14, "mean_absolute_difference_as_percent_of_the_mean_size": 66.7, "mean_absolute_difference_in_changes_between_members_as_percent_of_their_mean_size": 11.1}, "ωB97M-V against r²SCAN+rVV10": {"on_each_member's_sign": {"agree": 1, "disagree": 1}, "on_each_pair's_order": {"agree": 1, "disagree": 0}, "mean_difference": 0.165, "mean_absolute_difference_as_percent_of_the_mean_size": 78.6, "mean_absolute_difference_in_changes_between_members_as_percent_of_their_mean_size": 16.7}, "RPBE against r²SCAN+rVV10": {"on_each_member's_sign": {"agree": 0, "disagree": 2}, "on_each_pair's_order": {"agree": 1, "disagree": 0}, "mean_difference": 0.685, "mean_absolute_difference_as_percent_of_the_mean_size": 326.2, "mean_absolute_difference_in_changes_between_members_as_percent_of_their_mean_size": 27.8}}}, {"quantity": "the adsorption energy, in eV", "methods_and_checks": ["Plane-wave PAW DFT on slabs in the DFT code, with no zero-point terms. A learned potential proposed the structures, r²SCAN+rVV10 converged them, and any other method is a single point on those. This sort of step hasn't been checked against measurements. Where 17 saddles from the same search were set against experiments, mostly for small molecules on silicon and metals, r²SCAN+rVV10's energy from the gas was off by 0.38 eV on average (70% of their mean size), and too low in 16. RPBE has no dispersion term, so can put a state that dispersion binds, as it does a large adsorbed molecule, far too high. The methods' agreement is therefore also counted without it."], "members": [{"member": "HCl", "note": "Its own record lists a doubt. Its path starts after some of the surface's atoms have changed their bonds, whose barrier wasn't calculated.", "r²SCAN+rVV10": -0.47, "HSE06-D3(BJ)": -0.29, "rev-vdW-DF2": -0.32, "RPBE": 0.37, "ωB97M-V": -0.36}, {"member": "HF", "note": "Its own record lists a doubt. Its path starts after some of the surface's atoms have changed their bonds, whose barrier wasn't calculated.", "r²SCAN+rVV10": -0.66, "HSE06-D3(BJ)": -0.35, "rev-vdW-DF2": -0.46, "RPBE": 0.2, "ωB97M-V": -0.54}], "agreement": {"margin": 0.03, "all methods but RPBE": {"on_each_member's_sign": {"agree": 2, "disagree": 0}, "on_each_pair's_order": {"agree": 1, "disagree": 0}}, "all methods": {"on_each_member's_sign": {"agree": 0, "disagree": 2}, "on_each_pair's_order": {"agree": 1, "disagree": 0}}, "HSE06-D3(BJ) against r²SCAN+rVV10": {"on_each_member's_sign": {"agree": 2, "disagree": 0}, "on_each_pair's_order": {"agree": 1, "disagree": 0}, "mean_difference": 0.245, "mean_absolute_difference_as_percent_of_the_mean_size": 43.4, "mean_absolute_difference_in_changes_between_members_as_percent_of_their_mean_size": 68.4}, "rev-vdW-DF2 against r²SCAN+rVV10": {"on_each_member's_sign": {"agree": 2, "disagree": 0}, "on_each_pair's_order": {"agree": 1, "disagree": 0}, "mean_difference": 0.175, "mean_absolute_difference_as_percent_of_the_mean_size": 31.0, "mean_absolute_difference_in_changes_between_members_as_percent_of_their_mean_size": 26.3}, "ωB97M-V against r²SCAN+rVV10": {"on_each_member's_sign": {"agree": 2, "disagree": 0}, "on_each_pair's_order": {"agree": 1, "disagree": 0}, "mean_difference": 0.115, "mean_absolute_difference_as_percent_of_the_mean_size": 20.4, "mean_absolute_difference_in_changes_between_members_as_percent_of_their_mean_size": 5.3}, "RPBE against r²SCAN+rVV10": {"on_each_member's_sign": {"agree": 0, "disagree": 2}, "on_each_pair's_order": {"agree": 1, "disagree": 0}, "mean_difference": 0.85, "mean_absolute_difference_as_percent_of_the_mean_size": 150.4, "mean_absolute_difference_in_changes_between_members_as_percent_of_their_mean_size": 10.5}}}, {"quantity": "the reaction energy, in eV", "methods_and_checks": ["Plane-wave PAW DFT on slabs in the DFT code, with no zero-point terms. A learned potential proposed the structures, r²SCAN+rVV10 converged them, and any other method is a single point on those. This sort of step hasn't been checked against measurements. Where 17 saddles from the same search were set against experiments, mostly for small molecules on silicon and metals, r²SCAN+rVV10's energy from the gas was off by 0.38 eV on average (70% of their mean size), and too low in 16. RPBE has no dispersion term, so can put a state that dispersion binds, as it does a large adsorbed molecule, far too high. The methods' agreement is therefore also counted without it."], "members": [{"member": "HCl", "note": "Its own record lists a doubt. Its path starts after some of the surface's atoms have changed their bonds, whose barrier wasn't calculated. Its path ends as *TiF–Cl + H (on 1 O). ", "r²SCAN+rVV10": -0.81, "HSE06-D3(BJ)": -0.67, "rev-vdW-DF2": -0.59, "RPBE": 0.04, "ωB97M-V": -0.73}, {"member": "HF", "note": "Its own record lists a doubt. Its path starts after some of the surface's atoms have changed their bonds, whose barrier wasn't calculated. Its path ends as *TiF–F + H (on 1 O).", "r²SCAN+rVV10": -1.06, "HSE06-D3(BJ)": -0.8, "rev-vdW-DF2": -0.82, "RPBE": -0.31, "ωB97M-V": -1.0}], "agreement": {"margin": 0.03, "all methods but RPBE": {"on_each_member's_sign": {"agree": 2, "disagree": 0}, "on_each_pair's_order": {"agree": 1, "disagree": 0}}, "all methods": {"on_each_member's_sign": {"agree": 1, "disagree": 1}, "on_each_pair's_order": {"agree": 1, "disagree": 0}}, "HSE06-D3(BJ) against r²SCAN+rVV10": {"on_each_member's_sign": {"agree": 2, "disagree": 0}, "on_each_pair's_order": {"agree": 1, "disagree": 0}, "mean_difference": 0.2, "mean_absolute_difference_as_percent_of_the_mean_size": 21.4, "mean_absolute_difference_in_changes_between_members_as_percent_of_their_mean_size": 48.0}, "rev-vdW-DF2 against r²SCAN+rVV10": {"on_each_member's_sign": {"agree": 2, "disagree": 0}, "on_each_pair's_order": {"agree": 1, "disagree": 0}, "mean_difference": 0.23, "mean_absolute_difference_as_percent_of_the_mean_size": 24.6, "mean_absolute_difference_in_changes_between_members_as_percent_of_their_mean_size": 8.0}, "ωB97M-V against r²SCAN+rVV10": {"on_each_member's_sign": {"agree": 2, "disagree": 0}, "on_each_pair's_order": {"agree": 1, "disagree": 0}, "mean_difference": 0.07, "mean_absolute_difference_as_percent_of_the_mean_size": 7.5, "mean_absolute_difference_in_changes_between_members_as_percent_of_their_mean_size": 8.0}, "RPBE against r²SCAN+rVV10": {"on_each_member's_sign": {"agree": 1, "disagree": 1}, "on_each_pair's_order": {"agree": 1, "disagree": 0}, "mean_difference": 0.8, "mean_absolute_difference_as_percent_of_the_mean_size": 85.6, "mean_absolute_difference_in_changes_between_members_as_percent_of_their_mean_size": 40.0}}}]}